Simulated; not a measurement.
{"formula": "IrGaSn", "space_group": "I4/mmm", "property": "orbital make-up of the electronic states", "method": {"name": "r²SCAN, with Löwdin's projections of the states", "program": "our DFT code", "known_error": "In our tests on 61 crystals, our DFT code and VASP agreed within 0.05 eV on a centre and 1 point on a share nine times in ten, but another choice of orbitals often changes a share by 10 to 60% of itself, and typically moves a centre by 0.1 eV, or by 0.3 for an early metal's d and 0.7 for a metal's p."}, "notes": ["Our DFT code projects the states on free atoms' orbitals, made orthogonal by Löwdin's method, and our own script averages over energy, so counts and shares are approximate.", "A shell's centre is the mean energy of the middle 80% of its filled states, over all its element's atoms, and its marks are the means around their 10% and 90% points. Its count includes its share of the bonds, so a formally empty shell has one too.", "Energies are from the Fermi level, and states are counted down to −12 eV, or −17 for Ga 4s, Ga 4p, Sn 5s and Sn 5p. A shell may have gaps between its marks, so its centre is a mean and needn't be a level. Weight in a distant band can pull a mark far out, and the centre too.", "Densities of states are of both spins, and are converged to about 5%, except beside narrow peaks and in dips. Those at the Fermi level are averaged over about 0.1 eV, so beside a steep edge they take in its tail.", "The rest of the states lies in shells that aren't named, such as most elements' outer s, or in no orbital, as between the atoms. Most metals' empty p shells aren't projected on, so their neighbours' counts and shares take in part of that weight.", "These states are calculated without spin–orbit coupling, which would split Ir 5d and Sn 5p."], "structure": {"cell": {"a": 4.351, "c": 12.295}, "sites": [["Ir", "4e", 0, 0, 0.1139], ["Ga", "4c", 0, 0.5, 0], ["Sn", "4d", 0, 0.5, 0.25]], "relaxed_in": "r²SCAN", "starting_structure": "a calculated one from the Alexandria database"}, "values": {"filled_shells": {"Ir 5d": {"electrons_per_atom": 8.1, "centre_eV": -3.21, "lower_mark_eV": -5.7, "upper_mark_eV": -1.4}, "Ga 4s": {"electrons_per_atom": 1.2, "centre_eV": -7.11, "lower_mark_eV": -9.8, "upper_mark_eV": -2.5}, "Ga 4p": {"electrons_per_atom": 2.0, "centre_eV": -4.17, "lower_mark_eV": -8.7, "upper_mark_eV": -0.9}, "Sn 5s": {"electrons_per_atom": 1.3, "centre_eV": -8.15, "lower_mark_eV": -10.9, "upper_mark_eV": -3.1}, "Sn 5p": {"electrons_per_atom": 2.5, "centre_eV": -4.21, "lower_mark_eV": -8.6, "upper_mark_eV": -1.2}}, "states_at_the_fermi_level_per_eV_per_atom": 0.34, "mean_states_per_eV_per_atom_in_ranges_from_the_fermi_level": {"−1.5 to 0 eV": 0.4, "−0.3 to 0 eV": 0.34, "0 to 0.3 eV": 0.28, "0 to 1.5 eV": 0.32}, "shares_at_the_fermi_level_percent": {"Ir 5d": 42, "Ga 4p": 17, "Sn 5s": 15, "Sn 5p": 14, "Ga 4s": 7, "the rest": 5}, "states_at_the_fermi_level_per_eV_per_atom_of_its_element": {"Ir 5d": 0.43, "Ga 4s": 0.068, "Ga 4p": 0.18, "Sn 5s": 0.15, "Sn 5p": 0.15}}, "ground_state": {"method": "r²SCAN", "program": "our DFT code", "energy_above_hull_meV_per_atom": 58, "magnetic_order": "none"}, "notes_on_the_results": {"notes": ["Within 1.5 eV of the Fermi level the density of states, per eV and atom and averaged over about 0.1 eV, is highest (0.53) at the lower end of that range. Within 1.5 eV of the Fermi level it is lowest (0.22) at +0.25 eV."]}, "run_times": {"this_property": ["Our DFT code, r²SCAN single point with density of states (6 atoms, 9×9×9 k-mesh, 16×16×16 k-mesh for the density of states): 12 s on 16 vCPUs (AMD EPYC)."]}}